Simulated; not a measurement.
{"formula": "Cs5Tl9", "space_group": "P-62m", "property": "band gap", "method": {"name": "HSE06, without phonons or spin–orbit coupling", "program": "dft", "known_error": "In our tests HSE06 closed several narrow gaps, of up to 0.3 eV, and an optical one of 0.75 eV. A zero can also be false where the real crystal has a lower symmetry."}, "structure": {"cell": {"a": 10.632, "c": 18.494}, "sites": [["Cs", "1a", 0, 0, 0], ["Cs", "2d", "1/3", "2/3", 0.5], ["Cs", "6i", 0.2741, 0, 0.1859], ["Cs", "6i", 0.6134, 0, 0.3124], ["Tl", "2e", 0, 0, 0.3566], ["Tl", "3g", 0.7896, 0, 0.5], ["Tl", "4h", "1/3", "2/3", 0.1461], ["Tl", "6i", 0.276, 0, 0.412], ["Tl", "6i", 0.6202, 0, 0.0948], ["Tl", "6j", 0.172, 0.4667, 0]], "relaxed_in": "r²SCAN", "starting_structure": "a calculated one from the Open Quantum Materials Database"}, "values": {"band_gap_eV": 0.0, "band_gap_with_spin_orbit_eV": null}, "ground_state": {"method": "r²SCAN", "program": "dft", "energy_above_hull_meV_per_atom": 0, "band_gap_eV": 0.0, "band_gap_with_spin_orbit_eV": 0.0, "magnetic_order": "none"}, "notes_on_the_results": {"notes": ["HSE06 with spin–orbit coupling wasn't run, since so plain a metal would have no gap with it either."]}, "run_times": {"this_property": ["HSE06 single point with band energies (42 atoms, 4 k-points, bands at 7 k-points): 7.2 min on 32 vCPUs (Intel Xeon)."]}}